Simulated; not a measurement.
{"formula": "Na7Al2Sb5", "space_group": "P2_1/m", "property": "Mössbauer parameters", "of": {"nucleus": "121Sb"}, "method": {"name": "r²SCAN+rVV10", "program": "dft", "known_error": "In our tests its isomer shifts missed 16 measured ones by 0.5 mm/s on average, and its quadrupole couplings missed 83 measured ones of various elements, three of them Sb's, by 10% in the median."}, "notes": ["The parameters are for atoms at rest. Velocities are for the γ ray of 37.13 keV. The coupling is eQVzz, for the ground level's tabulated quadrupole moment Q of −543 mb (Stone, IAEA, INDC(NDS)-0833, 2021). A site's number counts its element's sites in the structure's order.", "The isomer shift is against InSb, from the density at the nucleus by a straight line that is fitted to the measured shifts of 16 sites. In our tests that line put InSb itself at +0.47 mm/s, and not at zero. How well it ranks similar crystals hasn't been tested.", "Spin–orbit coupling is left out, which can move the gradients at and beside Sb. In our tests it moved some heavy elements' by next to nothing, and Bi's in Bi₂Se₃ by over half.", "The remaining notes are on the crystal's structure and ground state.", "Without spin–orbit coupling, a narrow gap in r²SCAN+rVV10 of a compound of Sb, Te, Hg or Tl can be too wide as well as too narrow."], "structure": {"cell": {"a": 7.67, "b": 13.512, "c": 8.141, "beta": 118.08}, "sites": [["Na", "2e", 0.0609, 0.25, 0.2617], ["Na", "2e", 0.2702, 0.25, 0.8582], ["Na", "2e", 0.5995, 0.25, 0.4061], ["Na", "4f", 0.3081, 0.5763, 0.8826], ["Na", "4f", 0.3906, 0.0747, 0.5842], ["Al", "4f", 0.0877, 0.589, 0.1603], ["Sb", "2e", 0.6952, 0.25, 0.8396], ["Sb", "4f", 0.0294, 0.6023, 0.4634], ["Sb", "4f", 0.2776, 0.0796, 0.1517]], "relaxed_in": "r²SCAN+rVV10", "starting_structure": "a calculated one from the Materials Project"}, "values": {"sites": {"Sb1": {"isomer_shift_mm_per_s": 1.02, "quadrupole_coupling_mm_per_s": 5.33, "Vzz_1e21_V_per_m2": -12.2, "asymmetry": 0.24, "Vzz_axis": "at 88° to its shortest bond (to Al)"}, "Sb2": {"isomer_shift_mm_per_s": 0.17, "quadrupole_coupling_mm_per_s": -17.12, "Vzz_1e21_V_per_m2": 39.0, "asymmetry": 0.6, "Vzz_axis": "towards a neighbouring Sb"}, "Sb3": {"isomer_shift_mm_per_s": 1.01, "quadrupole_coupling_mm_per_s": 6.13, "Vzz_1e21_V_per_m2": -14.0, "asymmetry": 0.12, "Vzz_axis": "at 88° to its shortest bond (to Al)"}}, "mean_isomer_shift_mm_per_s": 0.67}, "ground_state": {"method": "r²SCAN+rVV10", "program": "dft", "energy_above_hull_meV_per_atom": 0, "magnetic_order": "none"}, "notes_on_the_results": {"notes": ["By Löwdin's projections, Sb1's valence shell holds 1.60 s and 4.24 p electrons, of which the p orbital along the axis of Vzz holds 1.61 electrons, and the two across it 1.32 each on average; Sb2's valence shell holds 1.66 s and 4.04 p electrons, of which the p orbital along the axis of Vzz holds 1.01 electrons, and the two across it 1.51 each on average; Sb3's valence shell holds 1.61 s and 4.28 p electrons, of which the p orbital along the axis of Vzz holds 1.61 electrons, and the two across it 1.33 each on average. These counts move charge from anions to cations, so they compare only between sites with like neighbours, and to about 0.03 electron. In our tests such counts followed large changes of a gradient, but not always those of about 10%. In a few test crystals an s electron was worth about −19 mm/s of shift, and a p electron +1."]}, "run_times": {"this_property": ["r²SCAN+rVV10 single point with electric field gradients (28 atoms, 60 k-points): 20 s on 16 vCPUs (AMD EPYC).", "r²SCAN+rVV10 single point (28 atoms, 60 k-points): 33 s on 16 vCPUs (AMD EPYC).", "Together these used 14 vCPU-minutes."]}}